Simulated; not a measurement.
{"formula": "V3Si2O8", "space_group": "Pc", "property": "Bader charges", "method": {"name": "r²SCAN+U (U = 1 eV on V), with Bader's analysis of the density", "program": "our DFT code", "known_error": "In our tests on over 100 crystals, our DFT code's and VASP's mean charges of an element differed by 0.01 e in the median, and by about 0.3 e at most, in perchlorates, where our DFT code's match a calculation with all the electrons."}, "notes": ["Sites are numbered by element in the order of the structure's list, and are given only where an element's atoms differ by 0.05 e or more.", "A Bader charge is not an oxidation state: in a salt it's usually smaller, and in an alloy it also counts how the atoms share the space.", "Our own script averages the atoms' charges, and gives any maximum of the density on a bond between two like atoms of a non-metal or metalloid to those atoms.", "The remaining notes are on the crystal's structure and ground state.", "In our tests on oxides, the gap in r²SCAN with a U missed measured ones by 0.5 eV on average, and was about as often too wide as too narrow.", "r²SCAN+U can choose the wrong magnetic order, or give one to a crystal that really has none.", "With a U, an order of the d orbitals can distort a crystal far more than it really does."], "structure": {"cell": {"a": 6.258, "b": 8.033, "c": 5.877, "beta": 117.11}, "sites": [["V", "2a", 0, 0.0003, 0], ["V", "2a", 0.2698, 0.2537, 0.3781], ["V", "2a", 0.5235, 0.4975, 0.2573], ["Si", "2a", 0.012, 0.3614, 0.7508], ["Si", "2a", 0.5136, 0.135, 0.0011], ["O", "2a", 0.0246, 0.2456, 0.5284], ["O", "2a", 0.0277, 0.2455, 0.9855], ["O", "2a", 0.2493, 0.4912, 0.867], ["O", "2a", 0.275, 0.0038, 0.8875], ["O", "2a", 0.5043, 0.2501, 0.7708], ["O", "2a", 0.5088, 0.2478, 0.228], ["O", "2a", 0.7586, 0.022, 0.1228], ["O", "2a", 0.7694, 0.4737, 0.6337]], "relaxed_in": "r²SCAN+U (U = 1 eV on V)", "starting_structure": "a calculated one from the Alexandria database"}, "values": {"mean_charges_e": {"V": 1.84, "Si": 3.31, "O": -1.52}, "charges_of_unlike_sites_e": {"V1": 1.95, "V2": 1.72, "V3": 1.86, "O1": -1.51, "O2": -1.51, "O3": -1.54, "O4": -1.53, "O5": -1.54, "O6": -1.53, "O7": -1.49, "O8": -1.51}, "mean_basin_volumes_Å3": {"V": 8.3, "Si": 2.9, "O": 12.6}}, "ground_state": {"method": "r²SCAN+U", "program": "our DFT code", "energy_above_hull_meV_per_atom": 26, "magnetic_order": "antiferromagnetic"}, "notes_on_the_results": {"notes": ["The remaining notes are on the crystal's structure and ground state.", "The crystal's relaxation began in space group Cmce with 26 atoms in the primitive cell, and didn't keep that symmetry."]}, "run_times": {"this_property": ["Our DFT code, r²SCAN+U single point with Bader charges (26 atoms, 168 k-points, spin-polarised): 1.9 min on 16 vCPUs (AMD EPYC)."]}}